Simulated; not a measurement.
{"formula": "LiCmOSe", "space_group": "P4/nmm", "property": "electric field gradients and quadrupole couplings", "method": {"name": "r²SCAN", "program": "dft", "known_error": "In our tests on 74 crystals, none a known magnet or with a U, 83 quadrupole couplings lay typically 10% from the measured ones, but small ones can be far off, and in four salts with nearly degenerate d orbitals Fe's Mössbauer splittings were mostly 1.6 to 3 times too large."}, "notes": ["The gradients are for atoms at rest. Vzz is the tensor's principal value of largest size. A coupling is the size of eQVzz/h, for the isotope's tabulated quadrupole moment Q (Stone, IAEA, INDC(NDS)-0833, 2021).", "Spin–orbit coupling is left out, which can move the gradients at and beside Cm. In our tests it moved some heavy elements' by next to nothing, and Bi's in Bi₂Se₃ by over half.", "The gradients are those of the magnetic state, whose order, uneven filling of the orbitals or slight distortion can give a site a gradient or an asymmetry that the structure's symmetry forbids. Where it makes a site's atoms differ, the largest is given. An NQR line leaves out the hyperfine field of that order, which would split it.", "The remaining notes are on the crystal's structure and ground state.", "Nearly all the compounds of Cm from which the hull is built are copies of like elements' compounds, so a missing competing phase is likelier than usual.", "The gap in r²SCAN is typically 20 to 30% too narrow, by our tests.", "With spin–orbit coupling a gap in r²SCAN is usually too narrow, so it needn't be nearer the real one than the gap without.", "r²SCAN can choose the wrong magnetic order, or give one to a crystal that really has none."], "structure": {"origin_choice": 2, "cell": {"a": 3.977, "c": 8.987}, "sites": [["Li", "2a", 0.75, 0.25, 0], ["Cm", "2c", 0.25, 0.25, 0.3679], ["O", "2b", 0.75, 0.25, 0.5], ["Se", "2c", 0.25, 0.25, 0.8247]], "relaxed_in": "r²SCAN", "starting_structure": "a guess, made by putting other elements into another crystal's structure, with its cell estimated from like compounds, by learned potentials and a fit to DFT's volumes"}, "values": {"sites": {"Li": {"Vzz_1e21_V_per_m2": -0.041, "asymmetry": 0.0, "Vzz_axis": "along c", "isotope": "7Li", "quadrupole_coupling_size_MHz": 0.04, "highest_NQR_line_MHz": 0.02}, "Cm": {"Vzz_1e21_V_per_m2": null}, "O": {"Vzz_1e21_V_per_m2": 0.34, "asymmetry": 0.0, "isotope": "17O", "quadrupole_coupling_size_MHz": 0.211, "highest_NQR_line_MHz": 0.063}, "Se": {"Vzz_1e21_V_per_m2": -1.12, "asymmetry": 0.0}}}, "ground_state": {"method": "r²SCAN", "program": "dft", "energy_above_hull_meV_per_atom": 0, "magnetic_order": "antiferromagnetic"}, "notes_on_the_results": {"notes": ["In 10²¹ V/m², Vzz comes out as +32.6 (asymmetry 0.00) at Cm. That isn't given as a value, since the f shell may be partly filled, and this calculation can't be relied on for which of its orbitals are filled."]}, "run_times": {"this_property": ["r²SCAN single point with electric field gradients (8 atoms, 294 k-points, spin-polarised): 74 s on 4 vCPUs (Intel Xeon)."]}}